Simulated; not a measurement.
{"formula": "C4H14N16O2", "space_group": "P-1", "property": "band gap", "method": {"name": "HSE06, without phonons or spin–orbit coupling, but for the values that name the coupling", "program": "dft", "known_error": "In our tests on crystals of molecules or rare-gas atoms, HSE06's gap was 2 to 4.6 eV narrower than our G₀W₀'s and 3.8 narrower than one measured band gap, though 0.3 above one edge of absorption."}, "notes": ["Coordinates of k are in the reciprocal axes of the conventional cell."], "caution": "The crystal's structure or ground state is in some doubt; see the notes after the results.", "structure": {"cell": {"a": 3.484, "b": 8.163, "c": 11.191, "alpha": 102.34, "beta": 98, "gamma": 87.76}, "sites": [["C", "2i", 0.0375, 0.0779, 0.044], ["C", "2i", 0.4481, 0.252, 0.706], ["H", "2i", 0.0851, 0.7677, 0.5021], ["H", "2i", 0.2493, 0.0344, 0.7368], ["H", "2i", 0.3367, 0.2865, 0.8841], ["H", "2i", 0.3118, 0.5549, 0.3481], ["H", "2i", 0.3942, 0.022, 0.5922], ["H", "2i", 0.5369, 0.459, 0.843], ["H", "2i", 0.5173, 0.7131, 0.5609], ["O", "2i", 0.0592, 0.3416, 0.3153], ["N", "2i", -0.031, 0.1035, 0.1619], ["N", "2i", 0.0796, 0.2619, 0.2051], ["N", "2i", 0.1807, 0.2126, 0.0175], ["N", "2i", 0.2072, 0.3302, 0.1207], ["N", "2i", 0.4249, 0.3411, 0.8183], ["N", "2i", 0.3717, 0.7678, 0.4935], ["N", "2i", 0.335, 0.0933, 0.6735], ["N", "2i", 0.431, 0.672, 0.3774]], "relaxed_in": "r²SCAN+rVV10", "starting_structure": "a calculated one from the Materials Cloud three-dimensional crystals database, as copied in the data set Massive Atomic Diversity"}, "values": {"band_gap_eV": 4.49, "gap_type": "direct", "valence_top_at": "Γ", "conduction_bottom_at": "Γ", "least_direct_gap_eV": 4.49, "band_gap_with_spin_orbit_eV": 4.49}, "ground_state": {"method": "r²SCAN+rVV10", "program": "dft", "energy_above_hull_meV_per_atom": 263, "band_gap_eV": 3.57, "magnetic_order": "none"}, "notes_on_the_results": {"notes": ["The conduction bands are as low at the zone-boundary point k = (0, 0, 0.5), to within 0.01 eV.", "Spin–orbit coupling doesn't change the gap in r²SCAN on this structure, and so is taken not to change HSE06's.", "The remaining notes are on the crystal's structure and ground state.", "The crystal's relaxation moved far from the starting structure."]}, "run_times": {"this_property": ["HSE06 single point with band energies (36 atoms, 20 k-points, bands at 4 k-points): 18 s on 16 vCPUs (Intel Xeon).", "r²SCAN single point, 2 runs (36 atoms): 5 s (36 k-points) and 8 s (132 k-points) on 16 vCPUs.", "r²SCAN single point with band energies, 2 runs (36 atoms, 36 k-points): 6 s (bands at 37 k-points) and 7 s (bands at 140 k-points) on 16 vCPUs.", "r²SCAN+SOC single point with band energies (36 atoms, 36 k-points, with a search for the band edges over many further k-points): 62 s on 16 vCPUs (Intel Xeon).", "Together these used 28 vCPU-minutes.", "Of these, the runs added for a study of the band edges with spin–orbit coupling (methods run: r²SCAN, r²SCAN+SOC) used 23 vCPU-minutes.", "A calculation may also rest on runs that weren't added for it."]}}